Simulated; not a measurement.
{"formula": "LaIrSn", "space_group": "Pnma", "property": "orbital make-up of the electronic states", "method": {"name": "r²SCAN, with Löwdin's projections of the states", "program": "our DFT code", "known_error": "In our tests on 61 crystals, our DFT code and VASP agreed within 0.05 eV on a centre and 1 point on a share nine times in ten, but another choice of orbitals often changes a share by 10 to 60% of itself, and typically moves a centre by 0.1 eV, or by 0.3 for an early metal's d and 0.7 for a metal's p."}, "notes": ["Our DFT code projects the states on free atoms' orbitals, made orthogonal by Löwdin's method, and our own script averages over energy, so counts and shares are approximate.", "A shell's centre is the mean energy of the middle 80% of its filled states, over all its element's atoms, and its marks are the means around their 10% and 90% points. Its count includes its share of the bonds, so a formally empty shell has one too.", "Energies are from the Fermi level, and states are counted down to −12 eV, or −17 for La 5d, Sn 5s and Sn 5p. A shell may have gaps between its marks, so its centre is a mean and needn't be a level. Weight in a distant band can pull a mark far out, and the centre too.", "Densities of states are of both spins, and are converged to about 5%, except beside narrow peaks and in dips. Those at the Fermi level are averaged over about 0.1 eV, so beside a steep edge they take in its tail.", "The rest of the states lies in shells that aren't named, such as most elements' outer s, or in no orbital, as between the atoms. Most metals' empty p shells aren't projected on, so their neighbours' counts and shares take in part of that weight.", "The d shell of La is wide enough to take in part of the neighbours' states, so its weight in the filled states and at the Fermi level can be too high.", "The f shell of La is empty in the free atom, so its count is mixed in from other states, and its weight in the filled states and at the Fermi level depends much on the projection.", "These states are calculated without spin–orbit coupling, which would split Ir 5d and Sn 5p."], "values": {"filled_shells": {"La 5d": {"electrons_per_atom": 2.2, "centre_eV": -2.65, "lower_mark_eV": -6.6, "upper_mark_eV": -0.6}, "La 4f": {"electrons_per_atom": 0.2, "centre_eV": -1.88, "lower_mark_eV": -4.0, "upper_mark_eV": -0.4}, "Ir 5d": {"electrons_per_atom": 8.1, "centre_eV": -2.51, "lower_mark_eV": -3.9, "upper_mark_eV": -1.3}, "Sn 5s": {"electrons_per_atom": 1.3, "centre_eV": -7.91, "lower_mark_eV": -9.1, "upper_mark_eV": -3.7}, "Sn 5p": {"electrons_per_atom": 2.6, "centre_eV": -3.14, "lower_mark_eV": -5.4, "upper_mark_eV": -0.7}}, "states_at_the_fermi_level_per_eV_per_atom": 0.53, "mean_states_per_eV_per_atom_in_ranges_from_the_fermi_level": {"−1.5 to 0 eV": 0.61, "−0.3 to 0 eV": 0.36, "0 to 0.3 eV": 0.64, "0 to 1.5 eV": 0.56}, "shares_at_the_fermi_level_percent": {"La 5d": 34, "Sn 5p": 26, "Ir 5d": 21, "La 4f": 5, "Sn 5s": 3, "the rest": 12}, "states_at_the_fermi_level_per_eV_per_atom_of_its_element": {"La 5d": 0.55, "La 4f": 0.074, "Ir 5d": 0.33, "Sn 5s": 0.04, "Sn 5p": 0.41}}, "structure": {"cell": {"a": 7.385, "b": 4.68, "c": 8.076}, "sites": [["La", "4c", 0.0341, 0.25, 0.1809], ["Ir", "4c", 0.2766, 0.25, 0.8943], ["Sn", "4c", 0.1522, 0.25, 0.5725]], "relaxed_in": "r²SCAN", "starting_structure": "a calculated one from the Alexandria database"}, "ground_state": {"method": "r²SCAN", "program": "our DFT code", "energy_above_hull_meV_per_atom": 15, "magnetic_order": "none"}, "notes_on_the_results": {"notes": ["Within 1.5 eV of the Fermi level the density of states, per eV and atom and averaged over about 0.1 eV, is highest (0.77) at −0.95 eV. Within 1.5 eV of the Fermi level it is lowest (0.32) at −0.25 eV.", "The remaining notes are on the crystal's structure and ground state.", "The crystal lies 15 meV per atom above another structure of this formula, one from the Materials Project in space group P-62m."]}, "run_times": {"this_property": ["Our DFT code, r²SCAN single point with density of states (12 atoms, 200 k-points, 1,008-point k-mesh for the density of states): 45 s on 16 vCPUs (Intel Xeon)."]}}